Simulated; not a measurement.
{"formula": "AgGaCl4", "space_group": "I-4", "property": "band gap", "method": {"name": "HSE06, without phonons or spin–orbit coupling, but for the values that name the coupling", "program": "dft"}, "notes": ["Coordinates of k are in the reciprocal axes of the conventional cell."], "values": {"band_gap_eV": 4.77, "gap_type": "indirect, but nearly direct", "valence_top_at": "zone-boundary point k = (0.5, 0.5, 0)", "conduction_bottom_at": "Γ", "least_direct_gap_eV": 4.8, "least_direct_gap_at": "Γ", "band_gap_with_spin_orbit_eV": 4.71}, "structure": {"cell": {"a": 5.564, "c": 10.364}, "sites": [["Ag", "2a", 0, 0, 0], ["Ga", "2c", 0, 0.5, 0.25], ["Cl", "8g", 0.2029, 0.2447, 0.368]], "relaxed_in": "r²SCAN+rVV10", "starting_structure": "a calculated one, made by putting other elements into a structure from the Materials Project or the Crystallography Open Database and relaxing it with the learned potential PET-OMat"}, "ground_state": {"method": "r²SCAN+rVV10", "program": "dft", "energy_above_hull_meV_per_atom": 17, "band_gap_eV": 3.66, "magnetic_order": "none"}, "notes_on_the_results": {"notes": ["The gap with spin–orbit coupling is HSE06's, less the 0.06 eV that the coupling takes from the gap in r²SCAN on this structure.", "The remaining notes are on the crystal's structure and ground state.", "The crystal lies 17 meV per atom above another structure of this formula, one built by analogy with a form of LiGaCl₄, in space group P2_1/c."], "on_the_method": {"known_error": "In our tests on ten ionic halides to which it gave 4 to 6 eV, HSE06 was 1.1 to 2.6 eV narrower than the measured band gap."}}, "run_times": {"this_property": ["HSE06 single point with band energies (6 atoms, 32 k-points, bands at 3 k-points): 8 s on 16 vCPUs (AMD EPYC).", "r²SCAN single point, 2 runs (6 atoms): 4 s (4×4×4 k-mesh) and 7 s (245 k-points) on 4 vCPUs (AMD EPYC).", "r²SCAN single point with band energies, 2 runs (6 atoms, 4×4×4 k-mesh): 4 s (bands at 8 k-points) and 10 s (bands at 81 k-points) on 4 vCPUs (AMD EPYC).", "r²SCAN+SOC single point with band energies (6 atoms, 4×4×4 k-mesh, with a search for the band edges over many further k-points): 13 s on 16 vCPUs (Intel Xeon).", "Together these used 7.3 vCPU-minutes.", "Of these, the runs added for a study of the band edges with spin–orbit coupling (methods run: r²SCAN, r²SCAN+SOC) used 5.1 vCPU-minutes.", "A calculation may also rest on runs that weren't added for it."]}}